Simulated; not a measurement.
{"formula": "GdNbO4", "space_group": "P2/c", "property": "band gap", "method": {"name": "HSE06, without phonons or spin–orbit coupling", "program": "dft"}, "notes": ["HSE06's band edges were sought on its k-mesh, at points where the ground state's bands lie at or near their edges, and where its own levels pointed to a narrower gap. So a place that symmetry doesn't fix is usually taken from those bands, and is only rough.", "HSE06 with spin–orbit coupling isn't set up here for magnets.", "Coordinates of k are in the reciprocal axes of the conventional cell.", "The remaining notes are on the crystal's structure and ground state.", "r²SCAN can choose the wrong magnetic order, or give one to a crystal that really has none."], "structure": {"cell": {"a": 5.154, "b": 5.495, "c": 5.363, "beta": 95.86}, "sites": [["Gd", "2e", 0, 0.2404, 0.25], ["Nb", "2f", 0.5, 0.6999, 0.25], ["O", "4g", 0.2555, 0.0836, 0.5995], ["O", "4g", 0.2668, 0.4397, 0.9811]], "relaxed_in": "r²SCAN", "starting_structure": "a calculated one from the Alexandria database"}, "values": {"band_gap_eV": 4.96, "gap_type": "indirect", "valence_top_at": "Γ", "conduction_bottom_at": "near k = (0.37, 0.5, 0.33)", "least_direct_gap_eV": 5.29, "least_direct_gap_at": "Γ", "band_gap_with_spin_orbit_eV": null}, "measured": ["Measured on GdNbO4 (monoclinic fergusonite, C2/c): band gap 4.93 eV (powder, UV-vis diffuse reflectance).", "Measured on GdNbO4 (C2/c): optical gap 4.93 eV (from a fit that allows for excitons, at an unstated temperature, by diffuse reflectance, on a powder)."], "ground_state": {"method": "r²SCAN", "program": "dft", "energy_above_hull_meV_per_atom": 0, "band_gap_eV": 3.86, "magnetic_order": "antiferromagnetic"}, "notes_on_the_results": {"on_the_method": {"known_error": "In our tests on 35 oxides of early transition metals to which it gave over 4 eV, HSE06's gap was always wider than the measured one, mostly an edge of absorption, by 1.0 eV on average."}}, "run_times": {"this_property": ["HSE06 single point with band energies (12 atoms, 36 k-points, bands at 10 k-points, spin-polarised): 44 s on 16 vCPUs (AMD EPYC)."]}}